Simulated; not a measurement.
{"formula": "Cu2MgMn3O8", "space_group": "P4_332", "property": "surface energy and band edges", "of": {"face": "(1 0 0)", "termination": "Cu, with MgMn3O8 at 0.98 Å beneath it as cut"}, "method": {"name": "r²SCAN on a slab, with HSE06 for the band edges that are marked so", "program": "dft"}, "notes": ["The cut parts a slightly buckled plane of atoms, and a face that ends in the whole plane can have very different values.", "The cut breaks 8.8 Mn–O (1.90 to 1.95 Å), 5.9 Cu–O (1.98 to 2.01 Å) and 2.9 Mg–O (2.07 Å) bonds per nm², for the two new faces together.", "The slab is bare and stoichiometric. A learned potential (PET-OMat) chose its cut and starting positions, from which r²SCAN relaxed it, with its middle held.", "The remaining notes are on the crystal's structure and ground state.", "r²SCAN can choose the wrong magnetic order, or give one to a crystal that really has none."], "caution": "Some of these results are doubtful; see the notes after them.", "structure": {"cell": {"a": 8.253}, "sites": [["Cu", "8c", 0.5067, 0.5067, 0.5067], ["Mg", "4a", 0.125, 0.125, 0.125], ["Mn", "12d", 0.125, 0.6197, 0.6303], ["O", "8c", 0.3661, 0.3661, 0.3661], ["O", "24e", 0.0993, 0.8758, 0.107]], "relaxed_in": "r²SCAN", "starting_structure": "a calculated one from the Materials Project", "slab": {"atoms": 168, "thickness_A": 24.8, "surface_cell": {"a": 8.25, "b": 8.25, "gamma": 90.0}}}, "values": {"surface_energy_J_per_m2": null, "ionisation_energy_eV": null, "electron_affinity_eV": null}, "ground_state": {"method": "r²SCAN", "program": "dft", "energy_above_hull_meV_per_atom": 0, "magnetic_order": "ferromagnetic"}, "notes_on_the_results": {"notes": ["Those differ slightly, which adds to the error of any difference between the runs, and can by itself fail a check.", "The slab, or the cell that it's set against, may not have kept the crystal's state of spins and orbitals, since the slab has under a quarter of that cell's gap. So its figures are unreliable, and none is given as a value.", "In r²SCAN+U (U = 1.7 eV on Mn) the crystal has a gap of 0.17 eV. Here it's relaxed and cut without the U, which our slabs keep only for closed shells, or for magnets with a clear gap. The slab's d or f electrons may still have settled in other orbitals than the crystal's, which isn't checked directly.", "The remaining notes are on the crystal's structure and ground state.", "Without a U, the gap in r²SCAN of a compound with moments on an open d shell can be several times too narrow."], "on_the_method": {"known_error": "None applies, since it gives no value."}}, "run_times": {"this_property": ["The learned potential PET-OMat, first guess at the structure, which DFT may not use (56 atoms): 18 s on 4 vCPUs (AMD EPYC).", "The learned potential PET-OMat, screening and relaxations of candidate slabs, 6 runs: from 8 s (at most 96 atoms) to 7.1 min (at most 198 atoms, 4 faces) on 16 vCPUs (AMD EPYC), summing to 17 min.", "r²SCAN relaxation in a fixed cell, 7 runs (spin-polarised, cell with vacuum): from 3.3 min (112 atoms, 9 k-points, 9 steps) to 27 min (112 atoms, 20 k-points, 8 steps) on 16 vCPUs, summing to 55 min.", "r²SCAN relaxation in a fixed cell, 3 runs (spin-polarised, cell with vacuum): from 13 min (280 atoms, 16 k-points, 5 steps) to 22 min (168 atoms, 20 k-points, 7 steps) on 32 vCPUs (Intel Xeon), summing to 54 min.", "r²SCAN single point, 17 runs (spin-polarised): from 40 s (56 atoms, 72 k-points) to 16 min (280 atoms, 9 k-points, cell with vacuum) on 16 vCPUs, summing to 1.7 h.", "r²SCAN single point, 6 runs (spin-polarised, cell with vacuum): from 8.9 min (280 atoms, 25 k-points) to 34 min (168 atoms, 35 k-points) on 32 vCPUs, summing to 2.4 h.", "r²SCAN single point with band energies, 3 runs (spin-polarised): from 15 s (56 atoms, 32 k-points, bands at 1 k-point) to 13 min (168 atoms, 16 k-points, bands at 16 k-points, cell with vacuum) on 16 vCPUs (AMD EPYC), summing to 14 min.", "r²SCAN single point with band energies (280 atoms, 25 k-points, bands at 6 k-points, spin-polarised, cell with vacuum): 12 min on 32 vCPUs (AMD EPYC).", "HSE06 single point with band energies, 2 runs (56 atoms, 2×2×2 k-mesh, bands at 2 k-points, spin-polarised): 63 s to 2.2 min each on 32 vCPUs.", "PBEsol+U single point, 6 runs (56 atoms, 4 k-points, spin-polarised): 10 to 41 s each on 4 vCPUs, summing to 2.4 min.", "PBEsol+U search for the lowest filling of the orbitals (56 atoms, 4 k-points, spin-polarised, light settings): 16 s on 4 vCPUs (AMD EPYC).", "HSE06 single point (112 atoms, 4 k-points, spin-polarised, cell with vacuum): 15 min on 16 vCPUs (Intel Xeon).", "HSE06 single point (112 atoms, 6 k-points, spin-polarised, cell with vacuum): 14 min on 32 vCPUs (AMD EPYC).", "r²SCAN relaxation in a fixed cell (168 atoms, 4 k-points, spin-polarised, cell with vacuum, 6 steps): 38 min on 16 vCPUs (AMD EPYC).", "Together these used 187 vCPU-hours.", "These runs were for 5 cuts of its faces together."]}}